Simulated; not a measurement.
{"step": "SiH3CH3* → SiH2CH3* + H*", "covered_by": "CH3*, 14 in the cell, or 8.8 a nm²", "face": "MnP-type RhSi(011)", "about": "Part of a network of reactions for the thermal atomic layer deposition of RhSi on itself. The slab was cut from the crystal at rev-vdW-DF2's lattice (a = 5.570, b = 3.107, c = 6.393 Å), and is 7.0 Å thick, with its lowest 50% of atoms held and Si outermost. In rev-vdW-DF2 it had the lowest surface energy of 38 endings of 9 low-index faces that aren't polar, each in its smallest cell, at chemical potentials midway between those of the film's equilibria with its two neighbouring solids. In rev-vdW-DF2's tests of this slab with Cl, CO and an adatom, a finer k-mesh than the energies' moved an energy of adsorption by up to 0.02 eV (1.2%), and more held layers by 0.05 eV (3.8%), where the percentages are of those energies' mean size. The film is taken to be this form of the crystal, though it may grow in another, or be amorphous.", "method": "Plane-wave PAW DFT in our DFT code. rev-vdW-DF2 made the structures and vibrations, from starts that learned potentials proposed, and r²SCAN+rVV10, optB88-vdW and RPBE are single points on those structures. optB88-vdW is close kin to rev-vdW-DF2, so their agreement shows little. RPBE has no dispersion, so it binds large fragments too weakly, to the slab and to each other. A star marks what is adsorbed. Energies are electronic, with no zero-point energy unless they say so. PET-MAD ran with D3 dispersion. The slab is Rh48Si48, with its lowest 48 atoms held, in a cell of 1.58 nm² by 27.5 Å, with a dipole correction. Its k-mesh is 2×2 shifted for structures and 2×2 shifted for energies, which are extrapolated from a Gaussian smearing of 0.2 eV. Each energy had a search for lower electronic states. rev-vdW-DF2's also tested for a magnet, and the other methods have spin only where it found one. In a bond or a structure the slab's atoms are marked (s) and the layer's (l), and z is from the slab's highest atom under the layer alone. Atoms count as bonded within 1.22 times the sum of their covalent radii plus 0.1 Å, and hollows of different stacking aren't told apart. Wavenumbers are with the slab held still, so by the reduced mass the stretch of a bond to one of its atoms is too low, by up to about half where that atom is much the lighter. The layer is held still too, so the stretch of a heavy atom's bond to one of its light atoms can be several times too low. The layer's copies are spectators, and whatever the equation names is added to them. Every structure has that same count, which stay whole on the slab but are arranged anew, and its energy is taken against the layer alone, as its own search arranged it, which needn't be the lowest way. What is added can squeeze the spectators into the rest of a small cell, which can cost more than on a wide face at this coverage. Only a metal atom that is added, bare or in a complex, may bond to spectators, and not if one of its ligands is their like. Any other bond to one counts as another species, and so as another step. Whether such a layer would form, or last at a process's temperature, isn't tested here. Each reactant and product is at its lowest found, in a cell of its own with the whole layer. But SiH3CH3* was sought by landing the free molecule, so a lower form may lie behind a barrier. A path may pass through such a form, and the values still count from the given one.", "the_layer_alone_in_rev-vdW-DF2": {"copies_by_their_bonds": {"C to 1 Si": 8, "C to 1 Rh": 4, "C to 2 Rh; H to 1 Rh": 1, "C to 2 Rh": 1}}, "search": "The learned potential PET-MAD began 18 scans and 40 guesses with the bonds half made, tried tops in 112 further arrangements of the spectators, and refined the lowest. DFT tried 3 of its lowest paths, and a lower one may exist. Moves between sites, of the spectators too, are taken to be faster than the step.", "known_errors": ["Against 15 barriers of small molecules on Ru, Rh, Ir and NiAl, derived from measurements (three are those of functionals that match molecular beams, one of them RPBE), the mean absolute error was 0.41 eV (46% of the mean size) in rev-vdW-DF2, 0.50 (55%) in r²SCAN+rVV10, 0.35 (39%) in optB88-vdW and 0.16 (18%) in RPBE. On average rev-vdW-DF2 put the 7 from the gas 0.56 eV (77%) too low, the 5 splittings on the surface 0.29 eV (31%) too low and the 3 recombinations 0.28 eV (22%) too high. In rev-vdW-DF2, 29 differences between them of over 0.2 eV (0.87 on average) were 58% off, and 86% had the right sign. So rev-vdW-DF2 missed our pass mark (0.2 eV and 25%, with differences under 50% off and 85% right in sign). RPBE met it. Trends between faces are barely tested. No measured case had a halogen, a precursor or a large ligand, or was on Mo or a silicide.", "That check is of clean faces. Among spectators only two values were checked, water's binding among O on Ru and CO's barrier to burning among O on Rh (with 0.44 of a layer, against the measured 0.5), and the mean absolute error was 0.18 eV (20% of the mean size) in rev-vdW-DF2, 0.33 (37%) in r²SCAN+rVV10, 0.18 (21%) in optB88-vdW and 0.27 (30%) in RPBE. These are too few for a pass.", "A lower arrangement may exist. A fragment that is no step's reactant has seldom had such a start.", "Of 161 random states and tops on covered faces, a search twice as long from another seed found one lower by over 0.1 eV for 29 (18%), by 1.12 eV at most, and only a higher one for 25. It found one for 1 of the 2 that had none.", "In 14 random cases with no spin in the narrower cells, VASP's r²SCAN+rVV10 gave the saddles' heights over their two ends within 0.008 eV of this program's on average (1.0% of their mean size), and 0.04 eV at worst."], "outcome": "The top is a saddle that was converged on DFT's forces, with a negative curvature along its mode. DFT relaxations from its two sides gave the structures before and after it. Those could stop at 0.05 eV/Å, so either may be a shelf and no true minimum.", "top_above_the_reactants_eV": {"covered": {"r²SCAN+rVV10": 1.21, "optB88-vdW": 1.36, "RPBE": 2.2}, "clean": {"rev-vdW-DF2": 0.05, "r²SCAN+rVV10": 0.08, "optB88-vdW": 0.02, "RPBE": 0.03}}, "top_above_the_free_molecule_eV": {"covered": {"r²SCAN+rVV10": 0.97, "optB88-vdW": 1.01, "RPBE": 2.32, "signs": "agree"}, "clean": {"rev-vdW-DF2": -0.44, "r²SCAN+rVV10": -0.51, "optB88-vdW": -0.44, "RPBE": 0.2}}, "top_above_the_products_eV": {"covered": {"r²SCAN+rVV10": 1.88, "optB88-vdW": 1.47, "RPBE": 1.44}, "clean": {"rev-vdW-DF2": 1.11, "r²SCAN+rVV10": 1.26, "optB88-vdW": 1.04}}, "reaction_energy_eV": {"covered": {"rev-vdW-DF2": -0.45, "r²SCAN+rVV10": -0.67, "optB88-vdW": -0.11, "RPBE": 0.76, "signs": "differ, but only by RPBE's"}, "clean": {"rev-vdW-DF2": -1.06, "r²SCAN+rVV10": -1.18, "optB88-vdW": -1.02, "RPBE": -0.95}}, "rise_of_the_top_from_the_clean_face_eV": {"r²SCAN+rVV10": 1.47, "optB88-vdW": 1.46, "RPBE": 2.12, "signs": "agree"}, "rates": {"about": "By transition-state theory, at kT/h over the highest in free energy of the top and the two sides, with no tunnelling, diffusion or count of equivalent paths. Where two fragments meet, a constant is per site, and is to be multiplied by both coverages. The adsorbate's atoms vibrate harmonically on a rigid slab, with imaginary modes and those under 50 cm⁻¹ raised to that, which understates the entropy of what is loosely bound. They leave out the layer's own vibrations and the entropy of its arrangements.", "°C": [200, 300, 400], "forward": {"rev-vdW-DF2_zero_point_change_to_the_top_eV": 0.02, "rev-vdW-DF2_prefactor_over_the_top_at_300_°C_per_s": "1.2e+10", "log10_rate_constant_per_s": {"rev-vdW-DF2": [-3.1, -0.8, 0.7], "r²SCAN+rVV10": [-3.0, -0.8, 0.8], "optB88-vdW": [-4.5, -2.0, -0.3], "RPBE": [-13.5, -9.4, -6.6], "range": [10.5, 8.6, 7.4], "range_without_RPBE": [1.5, 1.2, 1.1]}}, "backward": {"rev-vdW-DF2_zero_point_change_to_the_top_eV": 0.01, "rev-vdW-DF2_prefactor_over_the_top_at_300_°C_per_s": "7.3e+12", "log10_rate_constant_per_s": {"rev-vdW-DF2": [-5.1, -1.9, 0.3], "r²SCAN+rVV10": [-7.4, -3.8, -1.3], "optB88-vdW": [-3.0, -0.2, 1.7], "RPBE": [-2.6, 0.1, 2.0], "range": [4.8, 3.9, 3.3], "range_without_RPBE": [4.4, 3.6, 3.0]}}, "from_the_gas": {"about": "Of an ideal gas that is trapped at every collision, and then either leaves or takes this step, on 15 sites a nm². It assumes a free way to where the path begins, which may be a ready hole in the layer, so the real chance may be orders of magnitude lower.", "collisions_per_site_and_s_at_10_Pa": [12000.0, 11000.0, 10000.0], "log10_chance_per_collision_if_the_way_in_is_free": {"rev-vdW-DF2": [-15.8, -13.8, -12.4], "r²SCAN+rVV10": [-15.6, -13.7, -12.3], "optB88-vdW": [-16.2, -14.1, -12.6], "RPBE": [-30.0, -25.6, -22.4], "range": [14.4, 11.9, 10.1], "range_without_RPBE": [0.6, 0.4, 0.3]}}}, "in_rev-vdW-DF2": {"apart": {"SiH3CH3*": "it lies clear of the slab", "SiH2CH3*": "Si to 2 Rh and 1 Si; H to 1 Rh", "H*": "H to 1 Rh"}, "along_the_path": {"before": {"eV_against_the_top_on_the_structures_mesh": -0.84, "parting_Si5–H8_Å": 1.5, "bonded": "it lies clear of the slab"}, "top": {"eV_against_the_top_on_the_structures_mesh": 0.0, "bonded": "Si to 1 Rh; H to 1 Rh"}, "after": {"eV_against_the_top_on_the_structures_mesh": -0.14, "parting_Si5–H8_Å": 2.19, "bonded": "Si to 1 Rh; H to 2 Rh"}}, "at_the_top": {"bonds_to_the_slab_Å": {"Si5–Rh(s)": [2.75], "H8–Rh(s)": [1.75]}, "own_bonds_Å": {"C1–H2": 1.1, "C1–H3": 1.1, "C1–H4": 1.1, "C1–Si5": 1.9, "Si5–H6": 1.49, "Si5–H7": 1.47}, "bader_charge_e": 0.02, "bader_charges_e": {"C1": -0.69, "H2": 0.01, "H3": 0.01, "H4": 0.01, "Si5": 2.46, "H6": -0.66, "H7": -0.65, "H8": -0.47}, "work_function_eV": {"the_layer_alone": 4.28, "with_it": 4.2}, "wavenumbers_cm-1": "83i 131 158 171 232 239 396 557 648 688 718 834 869 994 1024 1237 1414 1416 1462 2175 2261 2952 3023 3054", "to_the_nearest_spectators_Å": ["H2–H(l) 2.10", "H6–H(l) 2.15", "H3–H(l) 2.21"]}}, "notes": ["SiH3CH3* is bound differently on the clean face (Si to 1 Rh; H to 1 Rh), so the two faces' values are of unlike states.", "The two faces' tops are bound in unlike ways, so their difference includes a change of path.", "In RPBE the reactant lies above the free molecule at this structure, so barriers and rates from that state mean little there."], "run_times": ["a search for a fragment's layers with the learned potential PET-MAD (176 atoms): 6,219 s on 16 vCPUs (AMD EPYC).", "anneals by molecular dynamics, and relaxations with a learned potential, and not DFT (152 atoms): 90 s on one shared H100.", "relaxations with a learned potential, and not DFT (152 atoms): 1 s on one shared H100.", "rev-vdW-DF2 relaxation of a slab in our DFT code, 5 runs (152 atoms): 171 to 503 s each on 16 vCPUs (AMD EPYC, Intel Xeon).", "rev-vdW-DF2 single point on a slab in our DFT code, with a search for lower electronic states, 4 runs (152 to 160 atoms): 47 to 847 s each on 16 vCPUs (AMD EPYC, Intel Xeon).", "a search for a fragment's poses with the learned potential PET-MAD (104 atoms): 218 s on 16 vCPUs (AMD EPYC).", "a search for a step's saddles with the learned potential PET-MAD, 2 runs (104 to 160 atoms): 1,896 to 2,242 s each on 16 vCPUs (AMD EPYC, Intel Xeon).", "a search for a fragment's poses among spectators with the learned potential PET-MAD (160 atoms): 570 s on 16 vCPUs (AMD EPYC).", "rev-vdW-DF2 search for a saddle and its ends in our DFT code, with the learned potential PET-MAD choosing the steps (160 atoms): 2,211 s on 16 vCPUs (Intel Xeon).", "r²SCAN+rVV10 single point on a slab in our DFT code, with a search for lower electronic states, 2 runs (152 to 160 atoms): 257 to 331 s each on 16 vCPUs (AMD EPYC, Intel Xeon).", "optB88-vdW single point on a slab in our DFT code, with a search for lower electronic states, 2 runs (152 to 160 atoms): 63 to 84 s each on 16 vCPUs (AMD EPYC, Intel Xeon).", "RPBE single point on a slab in our DFT code, with a search for lower electronic states, 2 runs (152 to 160 atoms): 34 to 46 s each on 16 vCPUs (AMD EPYC, Intel Xeon).", "rev-vdW-DF2 force constants of an adsorbate by finite differences in our DFT code, 2 runs (160 atoms): 503 to 2,020 s each on 16 vCPUs (AMD EPYC, Intel Xeon)."]}